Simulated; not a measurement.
{"formula": "LaAg(CO3)2", "space_group": "C2/c", "property": "Seebeck coefficient against doping and temperature", "of": {"carriers": "holes"}, "method": {"name": "Boltzmann equation at a constant relaxation time, on HSE06's bands with spin–orbit coupling, as our own script fitted them to its levels and r²SCAN's", "program": "The DFT code and BoltzTraP2 26.3.1", "known_error": "In our only tests with gaps over 1 eV in r²SCAN, on three oxides and TiCoSb, whose gaps reach 2.2 eV, it fell short of all 14 measured coefficients, typically by a third."}, "notes": ["BoltzTraP2 interpolated the bands from 106 k-points that symmetry leaves distinct, and misses further points near the edges by about 3 meV.", "Each mass is that of one parabolic band with as many holes and the same conductivity or Seebeck coefficient.", "The values without an axis are for grains of all orientations side by side. In so low a symmetry the axes are the conductivity's principal ones, which are found anew at each doping and temperature.", "While one sign of carrier conducts, the coefficient depends on how the relaxation time changes with energy, and not on its length. The second set of values has scattering in proportion to the density of states, which in doped crystals missed measurements by more, nearly always falling short, and sometimes had the wrong sign.", "Doping only moves the Fermi level in the static crystal's bands, which is crude at 10²¹ per cm³. Phonon drag and polarons are left out, and whether the crystal can be so doped or so heated isn't calculated.", "The remaining notes are on the crystal's structure and ground state.", "r²SCAN puts Cu's and Ag's filled d levels too high, so such a compound's gap is typically 0.8 to 1.5 eV too narrow, and can close."], "caution": "Some of these results are doubtful; see the notes after them.", "values": {"net_doping_per_cm3": [1e+18, 1e+19, 1e+20, 1e+21], "seebeck_coefficient_microvolt_per_K": {"300 K": [810, 612, 413, 213], "600 K": [828, 630, 431, 228], "900 K": [831, 632, 433, 230]}, "seebeck_coefficient_with_scattering_by_density_of_states_microvolt_per_K": {"300 K": [804, 606, 408, 214], "600 K": [851, 652, 454, 254], "900 K": [857, 658, 460, 258]}, "seebeck_coefficient_by_axis_microvolt_per_K": {"best conducting": {"300 K": [814, 616, 417, 217], "600 K": [832, 634, 435, 232], "900 K": [834, 636, 437, 234]}, "second": {"300 K": [798, 600, 401, 200], "600 K": [818, 620, 421, 218], "900 K": [823, 625, 426, 222]}, "third": {"300 K": [814, 615, 416, 214], "600 K": [825, 626, 427, 224], "900 K": [827, 628, 429, 226]}}, "conductivity_over_relaxation_time_1e18_per_ohm_m_s": {"300 K": [0.0026, 0.026, 0.26, 2.4], "600 K": [0.0016, 0.016, 0.16, 1.5], "900 K": [0.0012, 0.012, 0.11, 1.1]}, "conductivity_over_relaxation_time_by_axis_1e18_per_ohm_m_s": {"best conducting": {"300 K": [0.0049, 0.049, 0.48, 4.6], "600 K": [0.0031, 0.031, 0.31, 3.0], "900 K": [0.0023, 0.023, 0.23, 2.2]}, "second": {"300 K": [0.0018, 0.018, 0.18, 1.7], "600 K": [0.001, 0.01, 0.1, 0.95], "900 K": [0.00071, 0.0071, 0.07, 0.66]}, "third": {"300 K": [0.0011, 0.011, 0.11, 1.0], "600 K": [0.00066, 0.0066, 0.065, 0.62], "900 K": [0.00046, 0.0046, 0.046, 0.44]}}, "fermi_level_below_the_valence_band_top_eV": {"300 K": [-0.2, -0.14, -0.08, -0.02], "600 K": [-0.44, -0.32, -0.2, -0.08], "900 K": [-0.68, -0.5, -0.33, -0.14]}, "conductivity_mass_in_electron_masses": {"300 K": [11, 11, 11, 12], "600 K": [18, 18, 18, 19], "900 K": [24, 24, 25, 26]}, "seebeck_mass_in_electron_masses": {"300 K": [12, 12, 12, 11], "600 K": [6.7, 6.7, 6.6, 6.1], "900 K": [4.5, 4.5, 4.5, 4.1]}, "highest_power_factor_over_relaxation_time_1e10_W_per_m_K2_s": {"300 K": 11, "600 K": 7.9, "900 K": 5.8}, "doping_at_that_power_factor_per_cm3": {"300 K": 1e+21, "600 K": 1e+21, "900 K": 1e+21}, "seebeck_coefficient_at_that_power_factor_microvolt_per_K": {"300 K": 213, "600 K": 228, "900 K": 230}, "gap_of_these_bands_eV": 4.93}, "structure": {"cell": {"a": 10.209, "b": 8.422, "c": 7.611, "beta": 122.92}, "sites": [["Ag", "4e", 0, 0.0685, 0.25], ["La", "4e", 0, 0.5995, 0.25], ["C", "8f", 0.2433, 0.3719, 0.2931], ["O", "8f", 0.1013, 0.3781, 0.1309], ["O", "8f", 0.151, 0.1992, 0.7146], ["O", "8f", 0.2312, 0.0546, 0.5424]], "relaxed_in": "r²SCAN", "starting_structure": "a calculated one from the Alexandria database"}, "ground_state": {"method": "r²SCAN", "program": "dft", "energy_above_hull_meV_per_atom": 34, "magnetic_order": "none"}, "notes_on_the_results": {"notes": ["The holes are so heavy that they may hop rather than move in bands, which the calculation assumes.", "The bands are r²SCAN's, corrected by a fit to HSE06's own levels at 50 k-points. Near the edges the fit misses a point that is left out of it by about 12 meV, on average.", "The bands have a gap of 4.93 eV, against a gap of 3.64 eV in r²SCAN with spin–orbit coupling. HSE06 places f bands only roughly, so these results would be unreliable if the narrow f bands of La lay near a band edge, which this calculation doesn't tell.", "Within 0.3 eV of their top, the valence bands have maxima at the zone-boundary point k = (0.5, 0.5, 0) (one valley, shared by 2 bands). Here k is in the reciprocal axes of the conventional cell. Valleys with a barrier of under 15 meV between them count as one.", "The highest power factor is sought among the dopings of 10¹⁷ to 10²¹ per cm³ that give the coefficient the carriers' own sign, and leave the Fermi level within 0.5 eV of the gap. At 300, 600 and 900 K it is still rising at one of those limits."]}, "run_times": {"this_property": ["r²SCAN+SOC single point with band energies, 6 runs (20 atoms, 36 k-points): from 14 s (bands at 5 k-points) to 41 s (bands at 76 k-points) on 16 vCPUs, summing to 2.3 min.", "Gaussian-process model of a hybrid's correction to the bands, 4 runs: 1 to 3 s each on 4 vCPUs (AMD EPYC), summing to 7 s.", "HSE06+SOC single point with band energies, 4 runs (20 atoms, 18 k-points, light settings): from 1.9 min (bands at 9 k-points) to 2.1 min (bands at 12 k-points) on 16 vCPUs (AMD EPYC), summing to 8.2 min.", "BoltzTraP2, band interpolation and Boltzmann transport (20 atoms, 8 bands, 106 irreducible k-points): 5 s on 4 vCPUs (AMD EPYC).", "BoltzTraP2, band interpolation and search for valleys (20 atoms, 8 bands, 106 irreducible k-points): 2 s on 4 vCPUs (AMD EPYC).", "Together these used 2.8 vCPU-hours."]}}